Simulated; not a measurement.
{"fragment": "Co(EtCp)2", "formula": "CoC14H18", "abbreviations": {"EtCp": "ethylcyclopentadienyl, C7H9"}, "face": "Co(0001)", "about": "Part of a network of reactions for the thermal atomic layer deposition of Co on itself. The slab was cut from the crystal at rev-vdW-DF2's lattice (a = 2.478, c = 4.003 Å), and is 6.0 Å thick, with its lowest 50% of atoms held. It's a magnet in rev-vdW-DF2, with up to 1.7 μB on an atom, and the learned potentials that proposed its structures take no spin. In rev-vdW-DF2's tests of this slab with Cl, CO and an adatom, a finer k-mesh than the energies' moved an energy of adsorption by up to 0.02 eV (1.2%), a wider cell (where the site was the same) by 0.01 eV (0.7%), and more held layers by 0.02 eV (0.9%), where the percentages are of those energies' mean size. r²SCAN+rVV10 makes the clean slab a stronger magnet than rev-vdW-DF2 does (1.80 μB an atom against 1.67), and can stand apart on it: counted from CH₄ and H₂, it puts a C atom 0.67 eV higher, against at most 0.13 on the pure metals without spin.", "method": "Plane-wave PAW DFT. rev-vdW-DF2 made the structures and vibrations, from starts that learned potentials proposed, and r²SCAN+rVV10, optB88-vdW and RPBE are single points on those structures. optB88-vdW is close kin to rev-vdW-DF2, so their agreement shows little, and RPBE has no dispersion, so it binds large fragments too weakly. A star marks what is adsorbed. Each fragment is alone in its cell on a clean face, where a film that grows is crowded and rough. Energies are electronic, with no zero-point energy unless they say so. The slab is Co100, with its lowest 50 atoms held, in a cell of 1.33 nm² by 25 Å, with a dipole correction. Its k-mesh is 2×2 shifted for structures and 2×2 shifted for energies, which are extrapolated from a Gaussian smearing of 0.2 eV. Each energy had a search for lower electronic states. rev-vdW-DF2's also tested for a magnet, and the other methods have spin only where it found one. Free molecules and solids were relaxed in rev-vdW-DF2 too, in cells and meshes of their own, and each method has one cutoff for them and the slab. Atoms count as bonded within 1.22 times the sum of their covalent radii plus 0.1 Å, and hollows of different stacking aren't told apart. Wavenumbers are with the slab held still, so by the reduced mass the stretch of a bond to one of its atoms is too low, by up to about half where that atom is much the lighter.", "search": "The learned potential PET-MAD relaxed 112 starts, which were made by bringing the free molecule down onto the face, so a form that lies behind a barrier isn't among them. It then tried 96 changes to the lowest. Another learned potential relaxed 144 more starts. DFT relaxed 4 of the proposed structures. Its metal stayed off the slab. ", "known_errors": ["Against 9 binding energies of H, O and small molecules on Ru, Rh and Ir, derived from measurements, the mean absolute error was 0.33 eV (29% of the mean size) in rev-vdW-DF2, 0.49 (43%) in r²SCAN+rVV10, 0.33 (29%) in optB88-vdW and 0.29 (25%) in RPBE. In rev-vdW-DF2, all of them were too strong. RPBE's error is mostly that of NH₃ and two alkanes, which it binds too weakly or not at all. In rev-vdW-DF2, 7 differences between them of over 0.2 eV (0.61 on average) were 25% off, and 100% had the right sign. So rev-vdW-DF2 missed our pass mark (0.2 eV and 25%, with differences under 50% off and 85% right in sign). Trends between faces are barely tested. No measured case had a halogen, a precursor or a large ligand, or was on Mo or a compound.", "In all 26 whole reactions that were checked against tabulated enthalpies (of metal halides, carbonyls and RuO₄), all four methods put the way from the gaseous precursor to the film too far uphill, by a mean 1.6 to 1.9 eV a molecule (47% to 57% of the mean size). Their spread doesn't show this error, and how it's shared among the steps is unknown.", "A random 75 early fragments were searched again, about three times as hard and from another seed. In rev-vdW-DF2 that found a state over 0.1 eV lower (3% of a mean formation energy) in 6 of them, by at most 0.8 eV. The larger ones among them had had about 50 to 65 starts on PET-MAD, where later ones have 112."], "first_starts_that_became_something_else_on_PET-MAD": {"Co(cyclo[C(CH2CH3)CHCCHCH])(EtCp)* + H*": 8}, "adsorption_energy_eV": {"reaction": "Co(EtCp)2(g) → Co(EtCp)2*", "unpaired_electrons_in_the_gas": 1, "rev-vdW-DF2": -1.83, "r²SCAN+rVV10": -1.84, "optB88-vdW": -1.83, "RPBE": 0.29, "range": "2.13 eV, 147% of their mean size (0.01 eV without RPBE)", "signs": "differ, but only by RPBE's"}, "formation_energy_eV": {"reaction": "Co(solid) + 14 CH4(g) → Co(EtCp)2* + 19 H2(g)", "rev-vdW-DF2": 12.71, "r²SCAN+rVV10": 14.47, "optB88-vdW": 12.66, "RPBE": 16.85, "range": "4.19 eV, 30% of their mean size (1.81 eV without RPBE)", "signs": "agree"}, "desorption": {"about": "Whole, by detailed balance with an ideal gas, assuming that every collision sticks with no barrier, on 15 sites a nm². It may react sooner. The adsorbate's atoms vibrate harmonically on a rigid slab, with imaginary modes and those under 50 cm⁻¹ raised to that, which understates the entropy of what is loosely bound.", "°C": [200, 300, 400], "rev-vdW-DF2_zero_point_change_on_adsorbing_eV": -0.01, "free_energy_of_adsorption_at_10_Pa_eV": {"rev-vdW-DF2": [-0.32, -0.01, 0.3], "r²SCAN+rVV10": [-0.33, -0.02, 0.29], "optB88-vdW": [-0.32, -0.01, 0.3]}, "log10_rate_constant_per_s": {"rev-vdW-DF2": [0.3, 3.6, 5.9], "r²SCAN+rVV10": [0.2, 3.5, 5.8], "optB88-vdW": [0.3, 3.6, 5.9], "range": [0.1, 0.1, 0.1]}, "unbound_at_this_structure_or_too_weakly_bound_for_a_rate_in": ["RPBE"]}, "in_rev-vdW-DF2": {"bonded": "C to 1 Co (×2); C to 3 Co; H to 1 Co", "bonds_to_the_slab_Å": {"C12–Co(s)": [2.27], "C14–Co(s)": [2.17, 2.28, 2.3], "H15–Co(s)": [1.84], "C16–Co(s)": [2.26]}, "own_bonds_Å": {"C2–C6": 1.53, "Co1–C9": 2.03, "C6–C9": 1.5, "Co1–C10": 2.01, "C9–C10": 1.43, "Co1–C12": 2.05, "C10–C12": 1.44, "Co1–C14": 2.23, "C12–C14": 1.49, "Co1–C16": 2.07, "C9–C16": 1.45, "C14–C16": 1.49, "C18–C22": 1.53, "Co1–C25": 2.09, "C22–C25": 1.5, "Co1–C26": 2.06, "C25–C26": 1.44, "Co1–C28": 2.05, "C26–C28": 1.43, "Co1–C30": 2.05, "C28–C30": 1.43, "Co1–C32": 2.06, "C25–C32": 1.44, "C30–C32": 1.43}, "bader_charge_e": 0.06, "bader_charges_e": {"Co1": 0.69, "C2": 0.03, "C6": 0.06, "C9": -0.07, "C10": -0.11, "C12": -0.19, "C14": -0.25, "C16": -0.2, "C18": 0.02, "C22": 0.06, "C25": -0.08, "C26": -0.11, "C28": -0.1, "C30": -0.1, "C32": -0.11}, "work_function_eV": {"clean": 5.22, "with_it": 3.52}, "d_band_centre_of_the_bonded_atoms_when_clean_eV": -1.39, "moment_of_the_cell_μB": {"clean": 165.6, "with_it": 164.54}, "largest_move_of_a_slab_atom_Å": 0.08, "wavenumbers_cm-1": "35 42 47 53 66 86 90 105 108 130 152 192 201 228 243 253 286 298 329 335 365 393 412 431 445 477 531 563 580 605 614 732 754 758 760 778 806 815 823 847 856 862 882 890 898 904 970 974 1011 1018 1034 1039 1044 1045 1055 1059 1112 1127 1169 1192 1198 1217 1242 1243 1292 1295 1305 1336 1342 1358 1363 1367 1384 1406 1421 1430 1436 1445 1448 1452 1458 2539 2837 2899 2920 2929 2930 2950 2988 2991 3007 3013 3097 3107 3122 3123 3132 3141 3149", "poses_and_their_eV_above_it_on_the_structures_mesh": [["C to 1 Co (×2); C to 3 Co; H to 1 Co", 0.0], ["C to 1 Co (×2); C to 3 Co", 0.0], ["C to 1 Co (×2); C to 3 Co", 0.03], ["no bond to the slab", 0.11]], "structure_Å": "Co1 0.00 0.00 3.98; C2 -3.13 -2.12 3.89; H3 -3.07 -1.36 4.68; H4 -3.75 -2.95 4.25; H5 -3.66 -1.68 3.02; C6 -1.75 -2.62 3.49; H7 -1.86 -3.36 2.67; H8 -1.26 -3.16 4.32; C9 -0.82 -1.56 2.98; C10 0.61 -1.62 2.96; H11 1.21 -2.43 3.36; C12 1.13 -0.44 2.33; H13 2.16 -0.10 2.37; C14 -0.01 0.36 1.78; H15 0.04 1.49 1.87; C16 -1.22 -0.33 2.34; H17 -2.21 0.12 2.40; C18 -1.58 3.57 3.67; H19 -2.27 3.65 4.52; H20 -1.97 2.81 2.97; H21 -1.58 4.53 3.14; C22 -0.16 3.22 4.13; H23 0.20 4.01 4.82; H24 0.53 3.25 3.27; C25 -0.03 1.90 4.83; C26 1.19 1.22 5.13; H27 2.19 1.57 4.83; C28 0.90 0.01 5.83; H29 1.62 -0.72 6.17; C30 -0.52 -0.08 5.96; H31 -1.07 -0.89 6.43; C32 -1.09 1.08 5.35; H33 -2.16 1.29 5.25; Co(s) 1.24 -0.53 0.06; Co(s) -1.26 -0.52 0.08; Co(s) 0.00 1.65 0.03"}, "run_times": ["a search for a fragment's poses with the learned potential PET-MAD (133 atoms): 1,648 s on 16 vCPUs (AMD EPYC).", "relaxations with a learned potential, and not DFT (133 atoms): 27 s on one shared H100.", "rev-vdW-DF2 relaxation of a slab, 5 runs (100 to 133 atoms): 225 to 5,534 s each on 16 vCPUs (AMD EPYC, Intel Xeon).", "rev-vdW-DF2 single point on a slab, with a search for lower electronic states, 3 runs (100 to 133 atoms): 421 to 685 s each on 16 vCPUs (Intel Xeon).", "r²SCAN+rVV10 single point on a slab, with a search for lower electronic states, 2 runs (100 to 133 atoms): 836 to 2,652 s each on 16 vCPUs (Intel Xeon).", "optB88-vdW single point on a slab, with a search for lower electronic states, 2 runs (100 to 133 atoms): 289 to 1,331 s each on 16 vCPUs (AMD EPYC, Intel Xeon).", "RPBE single point on a slab, with a search for lower electronic states, 2 runs (100 to 133 atoms): 297 to 872 s each on 16 vCPUs (AMD EPYC, Intel Xeon).", "rev-vdW-DF2 force constants of an adsorbate by finite differences in the DFT code, 6 runs (133 atoms): 1,650 to 4,258 s each on 16 vCPUs (AMD EPYC, Intel Xeon)."]}